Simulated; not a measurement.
{"step": "Ti(CH3C(CH3)O)* → Ti* + CH3C(CH3)O*", "face": "C54-TiSi₂(131)", "about": "Part of a network of reactions for the thermal atomic layer deposition of TiSi2 on itself. The slab was cut from the crystal at rev-vdW-DF2's lattice (a = 4.805, b = 8.267, c = 8.541 Å), and is 7.5 Å thick, with its lowest 50% of atoms held and Si and Ti outermost. In rev-vdW-DF2 its surface energy is 10% above that of the lowest face that was tried, (111), at chemical potentials midway between those of the film's equilibria with its two neighbouring solids. In rev-vdW-DF2's tests of this slab with Cl, CO and an adatom, a finer k-mesh than the energies' moved an energy of adsorption by up to 0.01 eV (0.8%), a wider cell (where the site was the same) by 0.008 eV (0.5%), and more held layers by 0.01 eV (0.7%), where the percentages are of those energies' mean size. By rev-vdW-DF2's static energies this ending would take up more Si even at the film's Si-poor limit, so a lone fragment here binds to a face that would probably be partly covered. The film is taken to be this form of the crystal, though it may grow in another, or be amorphous.", "method": "Plane-wave PAW DFT in our DFT code. rev-vdW-DF2 made the structures and vibrations, from starts that learned potentials proposed, and r²SCAN+rVV10, optB88-vdW and RPBE are single points on those structures. optB88-vdW is close kin to rev-vdW-DF2, so their agreement shows little, and RPBE has no dispersion, so it binds large fragments too weakly. A star marks what is adsorbed. Each fragment is alone in its cell on a clean face, where a film that grows is crowded and rough. Energies are electronic, with no zero-point energy unless they say so. The slab is Ti24Si48, with its lowest 36 atoms held, in a cell of 1.11 nm² by 25 Å, with a dipole correction. Its k-mesh is 2×2 shifted for structures and 3×3 shifted for energies, which are extrapolated from a Gaussian smearing of 0.2 eV. Each energy had a search for lower electronic states. rev-vdW-DF2's also tested for a magnet, and the other methods have spin only where it found one. Wavenumbers are with the slab held still, so by the reduced mass the stretch of a bond to one of its atoms is too low, by up to about half where that atom is much the lighter. Reactants and products are each at their lowest found, and apart, from runs that aren't among those timed here. Atoms count as bonded within 1.22 times the sum of their covalent radii plus 0.1 Å, and hollows of different stacking aren't told apart.", "search": "The learned potential PET-MAD began 18 scans and 40 guesses with the bonds half made, and refined the lowest, which it also tried at 24 other places. Another learned potential climbed from 32 copies of the lowest tops. DFT tried 2 of the lowest paths, and a lower one may exist. Moves between sites and conformers are taken to be faster than the step. One calculator jumped between all these structures, which is the likely cause of any warning on its trajectory's energy.", "known_errors": ["Against 15 barriers of small molecules on Ru, Rh, Ir and NiAl, derived from measurements (three are those of functionals that match molecular beams, one of them RPBE), the mean absolute error was 0.41 eV (46% of the mean size) in rev-vdW-DF2, 0.50 (55%) in r²SCAN+rVV10, 0.35 (39%) in optB88-vdW and 0.16 (18%) in RPBE. On average rev-vdW-DF2 put the 7 from the gas 0.56 eV (77%) too low, the 5 splittings on the surface 0.29 eV (31%) too low and the 3 recombinations 0.28 eV (22%) too high. In rev-vdW-DF2, 29 differences between them of over 0.2 eV (0.87 on average) were 58% off, and 86% had the right sign. So rev-vdW-DF2 missed our pass mark (0.2 eV and 25%, with differences under 50% off and 85% right in sign). RPBE met it. Trends between faces are barely tested. No measured case had a halogen, a precursor or a large ligand, or was on Mo or a silicide.", "In all 26 whole reactions that were checked against tabulated enthalpies (of metal halides, carbonyls and RuO₄), all four methods put the way from the gaseous precursor to the film too far uphill, by a mean 1.6 to 1.9 eV a molecule (47% to 57% of the mean size). Their spread doesn't show this error, and how it's shared among the steps is unknown.", "A random 162 steps were searched again on PET-MAD alone, about three times as hard and from another seed. In rev-vdW-DF2 its top was over 0.1 eV lower (about 14% of a typical barrier) in 24, and that much higher in 11. Only 10 of the lower ones were converged saddles that lead to the products, and those were at most 0.5 eV lower.", "As a test of the program alone, VASP made r²SCAN+rVV10 single points on the same structures for 1099 steps of smaller fragments without spin. Its barriers differed from our DFT code's by a mean 0.004 eV (0.6% of their mean size), and by at most 0.03."], "outcome": "The top is a saddle that was converged on DFT's forces, with a negative curvature along its mode. DFT relaxations from its two sides gave the structures before and after it. Those could stop at 0.05 eV/Å, so either may be a shelf and no true minimum.", "top_above_the_reactants_eV": {"rev-vdW-DF2": 1.31, "r²SCAN+rVV10": 1.51, "optB88-vdW": 1.33, "RPBE": 1.53, "range": "0.22 eV, 15% of their mean size (0.20 eV without RPBE)"}, "reaction_energy_eV": {"rev-vdW-DF2": 0.66, "r²SCAN+rVV10": 0.79, "optB88-vdW": 0.67, "RPBE": 0.94, "range": "0.28 eV, 37% of their mean size (0.13 eV without RPBE)", "signs": "agree"}, "rates": {"about": "By transition-state theory, at kT/h over the highest in free energy of the top and the two sides, with no tunnelling, diffusion or count of equivalent paths. Where two fragments meet, a constant is per site, and is to be multiplied by both coverages. The adsorbate's atoms vibrate harmonically on a rigid slab, with imaginary modes and those under 50 cm⁻¹ raised to that, which understates the entropy of what is loosely bound.", "°C": [200, 300, 400], "forward": {"rev-vdW-DF2_zero_point_change_to_the_top_eV": -0.02, "rev-vdW-DF2_prefactor_over_the_top_at_300_°C_per_s": "2.3e+12", "log10_rate_constant_per_s": {"rev-vdW-DF2": [-1.5, 1.0, 2.7], "r²SCAN+rVV10": [-3.6, -0.8, 1.2], "optB88-vdW": [-1.6, 0.8, 2.6], "RPBE": [-3.8, -0.9, 1.1], "range": [2.3, 1.9, 1.6], "range_without_RPBE": [2.1, 1.8, 1.5]}}, "backward": {"rev-vdW-DF2_zero_point_change_to_the_top_eV": -0.03, "rev-vdW-DF2_prefactor_over_the_top_at_300_°C_per_s": "1.2e+13", "log10_rate_constant_per_s": {"rev-vdW-DF2": [6.4, 7.6, 8.4], "r²SCAN+rVV10": [5.7, 7.0, 8.0], "optB88-vdW": [6.4, 7.6, 8.4], "RPBE": [7.1, 8.2, 8.9], "range": [1.4, 1.2, 0.9], "range_without_RPBE": [0.7, 0.6, 0.4]}}}, "in_rev-vdW-DF2": {"apart": {"Ti(CH3C(CH3)O)*": "Ti to 3 Si and 2 Ti; O to 1 Ti", "Ti*": "Ti to 4 Si and 1 Ti", "CH3C(CH3)O*": "C to 1 Si; O to 1 Ti"}, "along_the_path": {"before": {"eV_against_the_top_on_the_structures_mesh": -0.94, "parting_Ti1–O11_Å": 1.87, "bonded": "Ti to 4 Si and 2 Ti; C to 1 Ti; O to 1 Ti"}, "top": {"eV_against_the_top_on_the_structures_mesh": 0.0, "parting_Ti1–O11_Å": 3.12, "bonded": "Ti to 4 Si and 1 Ti; C to 1 Ti; O to 1 Ti"}, "after": {"eV_against_the_top_on_the_structures_mesh": -0.32, "parting_Ti1–O11_Å": 4.36, "bonded": "Ti to 4 Si and 1 Ti; C to 1 Si; O to 1 Ti"}}, "at_the_top": {"bonds_to_the_slab_Å": {"Ti1–Si(s)": [2.32, 2.59, 2.6, 2.81], "Ti1–Ti(s)": [2.79], "C6–Ti(s)": [2.43], "O11–Ti(s)": [1.9]}, "own_bonds_Å": {"C2–C6": 1.51, "C6–C7": 1.52, "C6–O11": 1.38}, "bader_charge_e": 0.26, "bader_charges_e": {"Ti1": 0.99, "C2": 0.02, "C6": 0.34, "C7": 0.02, "O11": -1.11}, "work_function_eV": {"clean": 4.38, "with_it": 3.9}, "d_band_centre_of_the_bonded_atoms_when_clean_eV": 1.09, "largest_move_of_a_slab_atom_Å": 0.5, "wavenumbers_cm-1": "64i 67 97 115 152 171 212 225 242 278 310 369 446 584 758 905 946 959 1034 1172 1173 1332 1348 1403 1408 1422 1428 2893 2896 2955 2976 3013 3017", "structure_Å": "Ti1 0.00 0.00 1.11; C2 3.37 -2.74 2.78; H3 3.05 -2.40 3.79; H4 3.58 -1.84 2.17; H5 4.29 -3.33 2.88; C6 2.23 -3.54 2.19; C7 1.96 -4.85 2.90; H8 1.66 -4.64 3.94; H9 1.13 -5.40 2.42; H10 2.85 -5.50 2.91; O11 1.09 -2.78 2.02; Ti(s) -2.13 0.36 -0.66; Si(s) 0.37 -0.98 -0.96; Si(s) 2.12 1.03 0.05; Si(s) -1.68 -2.04 0.16; Si(s) -0.69 2.30 0.11; Ti(s) 0.96 -3.14 0.15"}}, "run_times": ["a search for a fragment's poses with the learned potential PET-MAD (83 atoms): 599 s on 16 vCPUs (AMD EPYC).", "a search for a step's saddles with the learned potential PET-MAD (83 atoms): 1,740 s on 16 vCPUs (Intel Xeon).", "rev-vdW-DF2 search for a saddle and its ends in our DFT code, with the learned potential PET-MAD choosing the steps, 2 runs (83 atoms): 454 to 592 s each on 16 vCPUs (AMD EPYC, Intel Xeon).", "rev-vdW-DF2 relaxation of a slab in our DFT code (72 atoms): 31 s on 16 vCPUs (AMD EPYC).", "rev-vdW-DF2 single point on a slab in our DFT code, with a search for lower electronic states, 3 runs (72 to 83 atoms): 14 to 535 s each on 16 vCPUs (AMD EPYC, Intel Xeon).", "r²SCAN+rVV10 single point on a slab in our DFT code, with a search for lower electronic states, 2 runs (72 to 83 atoms): 104 to 108 s each on 16 vCPUs (AMD EPYC).", "optB88-vdW single point on a slab in our DFT code, with a search for lower electronic states, 2 runs (72 to 83 atoms): 31 to 77 s each on 16 vCPUs (AMD EPYC, Intel Xeon).", "RPBE single point on a slab in our DFT code, with a search for lower electronic states, 2 runs (72 to 83 atoms): 40 to 69 s each on 16 vCPUs (Intel Xeon).", "searches for saddles and their ends with a learned potential, and not DFT (83 atoms): 43 s on one shared H100.", "rev-vdW-DF2 force constants of an adsorbate by finite differences in our DFT code, 2 runs (83 atoms): 449 to 715 s each on 16 vCPUs (AMD EPYC, Intel Xeon)."]}